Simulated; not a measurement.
{"series": "Hyperfine couplings: single H atoms in oxygen vacancies in amorphous Ga–Zn oxide (Ga:Zn = 2:1)", "what_changes": "the site", "about": "These values are gathered from the members' own records, and the series may have further members that aren't given here. A pair of members is compared in the methods that have both. The methods disagree on it if two put it in opposite orders, each by more than any stated margin, and it's otherwise too close to tell if one is within that margin. Signs are counted likewise. A percentage is null where the mean size is within the margin. Agreement between methods doesn't show that they're right.", "quantities": [{"quantity": "the standard deviation of the whole ESR pattern at charge 0 (with one electron trapped on metals), in mT", "methods_and_checks": ["Plane-wave PAW DFT in VASP 6.6.1, with the potentials In_d, Ga_d_GW, Zn, O and H, at 450 eV, in a periodic amorphous cell of about 72 metal atoms, made self-consistent at the one k-point (¼, ¼, ¼). Each run begins with a rough one in PBEsol, which in a charged cell gives a BRMIX warning, as it starts from neutral atoms. Every run is a single point at a structure that r²SCAN relaxed in our DFT code, in a cell that a learned potential had quenched. A defect's structure is a minimum from a search about one site. It needn't be the lowest there, nor its charge the stable one. The cell has one defect for about 100 O, and a uniform background cancels any charge. Its O are matched to the perfect film's by the least movement, which also names any vacant site, and a distance from the defect is from the nearest of that site and its H. r²SCAN and LAK are meta-GGAs, and HSE06 is a screened hybrid. A hyperfine coupling, as ESR or ENDOR sees it, is between the cell's one unpaired electron and a nucleus, with the atoms at rest, scalar relativity and no spin–orbit coupling. It has an isotropic (Fermi contact) part and a dipolar one, and its principal values include both. The core's polarisation is included for O, and left out for the metals. The nuclear g-factors are 5.586 for ¹H, −0.758 for ¹⁷O, 1.231 for ¹¹⁵In, 1.344 for ⁶⁹Ga and 0.350 for ⁶⁷Zn, from PySCF's table. An atom's spin is that within its own sphere, so the atoms' spins add up to less than one, and H's small sphere holds only about 37% of a neutral H atom's. The spread is the share of the atoms over which the spin lies, by the participation ratio of their spins' sizes. The pattern's standard deviation is that in field of all the ESR lines together, resolved splittings included, from the couplings of all the cell's In, Ga and H, taken as those isotopes, over all directions, at a g of 2 and in a much greater field. It isn't one line's width, and where one nucleus gives most of it, ESR may see separate lines. In, Ga and Zn count as bonded to O within 2.65, 2.35 and 2.5 Å, and to H within 2.45, 2.2 and 2.25, and H to O within 1.3. Such a form is almost never the stable one, and many sites have none. Of about 2,100, 99% lay over the mean of the two neighbouring charges in HSE06, and a neutral H atom by 1.7 to 3.2 eV. In eight small radicals in r²SCAN, each element's largest principal values were on average within 3% of those of PySCF with all electrons. In another, whose spin lies in a p orbital of O, r²SCAN's isotropic part there was 50% too large, and HSE06's 4%. At a Zn with spin in its d shell, the core's term that is left out can exceed the isotropic coupling. In six defects' cells in r²SCAN, four k-points moved the largest isotropic coupling by at most 3%, though in three the gap closed, so a larger cell, which wasn't tried, might not hold the electron so. LAK's and HSE06's values are at r²SCAN's structure, and would differ at their own. No second code has repeated a film. Against the largest principal values at ten nuclei, of interstitial Zn in ZnSe, H in CaF₂, muonium in MgO and the radicals ZnH, GaO and InO, HSE06's median miss was 5%, with eight within 30%, which passes our bars of 15% and three quarters. r²SCAN's was 5%, and LAK's 6%. But the only Ga and In among them, in GaO and InO, were 46 and 68% too small in HSE06, 30 and 44% in r²SCAN, and 10 and 12% in LAK. We found no measured coupling of a vacancy, or in a film."], "members": [{"member": "cell 1, site 114"}, {"member": "cell 1, site 127", "note": "Its form is shallow in r²SCAN, and may ionise in a larger cell.", "r²SCAN": 118.7, "HSE06": 121.0}, {"member": "cell 1, site 96", "note": "Its form is shallow in r²SCAN, and may ionise in a larger cell.", "r²SCAN": 132.9, "LAK": 141.3, "HSE06": 140.0}, {"member": "cell 2, site 126"}, {"member": "cell 2, site 149"}, {"member": "cell 3, site 101", "r²SCAN": 99.9, "LAK": 104.9, "HSE06": 100.9}, {"member": "cell 3, site 167"}, {"member": "cell 3, site 93"}, {"member": "cell 4, site 104", "note": "Its form is shallow in r²SCAN, and may ionise in a larger cell. Its form relaxes to another structure in HSE06.", "r²SCAN": 126.1, "LAK": 131.9, "HSE06": 133.8}, {"member": "cell 4, site 160", "note": "Its form is shallow in r²SCAN, and may ionise in a larger cell. Its form lies over another that a wider search found at its site.", "r²SCAN": 148.0, "LAK": 156.1, "HSE06": 154.8}, {"member": "cell 4, site 160, from a later search", "note": "Its form is shallow in r²SCAN, and may ionise in a larger cell.", "r²SCAN": 160.9, "LAK": 171.8, "HSE06": 169.3}, {"member": "cell 4, site 161", "note": "Its form is shallow in r²SCAN, and may ionise in a larger cell.", "r²SCAN": 93.9, "LAK": 99.7, "HSE06": 99.6}, {"member": "cell 5, site 118"}, {"member": "cell 5, site 152", "note": "Its form lies over another that a wider search found at its site.", "r²SCAN": 56.7, "LAK": 56.9, "HSE06": 57.4}, {"member": "cell 5, site 152, from a later search", "note": "Its form is shallow in r²SCAN, and may ionise in a larger cell. Its form relaxes to another structure in HSE06.", "r²SCAN": 127.0, "LAK": 136.0, "HSE06": 135.6}, {"member": "cell 5, site 164", "r²SCAN": 162.3, "LAK": 171.2, "HSE06": 168.0}, {"member": "cell 6, site 108", "note": "Its form lies over another that a wider search found at its site.", "r²SCAN": 130.0, "LAK": 136.3, "HSE06": 132.6}, {"note": "Its form is shallow in r²SCAN, and may ionise in a larger cell."}, {"member": "cell 6, site 112"}, {"member": "cell 6, site 79", "r²SCAN": 68.5, "LAK": 67.8, "HSE06": 67.3}, {"member": "cell 7, site 112"}, {"member": "cell 7, site 136", "r²SCAN": 52.3, "LAK": 52.3, "HSE06": 53.4}, {"member": "cell 7, site 140", "r²SCAN": 71.2, "LAK": 71.1, "HSE06": 71.5}, {"member": "cell 8, site 138", "note": "Its form is shallow in r²SCAN, and may ionise in a larger cell."}, {"member": "cell 8, site 148", "r²SCAN": 86.3, "LAK": 88.2, "HSE06": 90.9}, {"member": "cell 8, site 160", "note": "Its form lies over another that a wider search found at its site.", "r²SCAN": 65.3, "LAK": 66.2, "HSE06": 66.4}]}, {"quantity": "⁶⁹Ga's isotropic coupling at the metal with the most spin at charge 0 (with one electron trapped on metals), in MHz", "methods_and_checks": ["Plane-wave PAW DFT in VASP 6.6.1, with the potentials In_d, Ga_d_GW, Zn, O and H, at 450 eV, in a periodic amorphous cell of about 72 metal atoms, made self-consistent at the one k-point (¼, ¼, ¼). Each run begins with a rough one in PBEsol, which in a charged cell gives a BRMIX warning, as it starts from neutral atoms. Every run is a single point at a structure that r²SCAN relaxed in our DFT code, in a cell that a learned potential had quenched. A defect's structure is a minimum from a search about one site. It needn't be the lowest there, nor its charge the stable one. The cell has one defect for about 100 O, and a uniform background cancels any charge. Its O are matched to the perfect film's by the least movement, which also names any vacant site, and a distance from the defect is from the nearest of that site and its H. r²SCAN and LAK are meta-GGAs, and HSE06 is a screened hybrid. A hyperfine coupling, as ESR or ENDOR sees it, is between the cell's one unpaired electron and a nucleus, with the atoms at rest, scalar relativity and no spin–orbit coupling. It has an isotropic (Fermi contact) part and a dipolar one, and its principal values include both. The core's polarisation is included for O, and left out for the metals. The nuclear g-factors are 5.586 for ¹H, −0.758 for ¹⁷O, 1.231 for ¹¹⁵In, 1.344 for ⁶⁹Ga and 0.350 for ⁶⁷Zn, from PySCF's table. An atom's spin is that within its own sphere, so the atoms' spins add up to less than one, and H's small sphere holds only about 37% of a neutral H atom's. The spread is the share of the atoms over which the spin lies, by the participation ratio of their spins' sizes. The pattern's standard deviation is that in field of all the ESR lines together, resolved splittings included, from the couplings of all the cell's In, Ga and H, taken as those isotopes, over all directions, at a g of 2 and in a much greater field. It isn't one line's width, and where one nucleus gives most of it, ESR may see separate lines. In, Ga and Zn count as bonded to O within 2.65, 2.35 and 2.5 Å, and to H within 2.45, 2.2 and 2.25, and H to O within 1.3. Such a form is almost never the stable one, and many sites have none. Of about 2,100, 99% lay over the mean of the two neighbouring charges in HSE06, and a neutral H atom by 1.7 to 3.2 eV. In eight small radicals in r²SCAN, each element's largest principal values were on average within 3% of those of PySCF with all electrons. In another, whose spin lies in a p orbital of O, r²SCAN's isotropic part there was 50% too large, and HSE06's 4%. At a Zn with spin in its d shell, the core's term that is left out can exceed the isotropic coupling. In six defects' cells in r²SCAN, four k-points moved the largest isotropic coupling by at most 3%, though in three the gap closed, so a larger cell, which wasn't tried, might not hold the electron so. LAK's and HSE06's values are at r²SCAN's structure, and would differ at their own. No second code has repeated a film. Against the largest principal values at ten nuclei, of interstitial Zn in ZnSe, H in CaF₂, muonium in MgO and the radicals ZnH, GaO and InO, HSE06's median miss was 5%, with eight within 30%, which passes our bars of 15% and three quarters. r²SCAN's was 5%, and LAK's 6%. But the only Ga and In among them, in GaO and InO, were 46 and 68% too small in HSE06, 30 and 44% in r²SCAN, and 10 and 12% in LAK. We found no measured coupling of a vacancy, or in a film."], "members": [{"member": "cell 1, site 127, Ga 7 (3 O)", "note": "Its form is shallow in r²SCAN, and may ionise in a larger cell.", "r²SCAN": 2960.0, "LAK": 3076.0, "HSE06": 3020.0}, {"member": "cell 1, site 96, Ga 17 (3 O)", "note": "Its form is shallow in r²SCAN, and may ionise in a larger cell.", "r²SCAN": 3325.0, "LAK": 3535.0, "HSE06": 3502.0}, {"member": "cell 3, site 101, Ga 0 (3 O)", "r²SCAN": 2458.0, "LAK": 2590.0, "HSE06": 2484.0}, {"member": "cell 3, site 93, Ga 40 (3 O)"}, {"member": "cell 4, site 104, Ga 10 (3 O)", "note": "Its form is shallow in r²SCAN, and may ionise in a larger cell. Its form relaxes to another structure in HSE06.", "r²SCAN": 3154.0, "LAK": 3301.0, "HSE06": 3348.0}, {"member": "cell 4, site 160, Ga 38 (3 O)", "note": "Its form is shallow in r²SCAN, and may ionise in a larger cell. Its form lies over another that a wider search found at its site.", "r²SCAN": 3691.0, "LAK": 3894.0, "HSE06": 3865.0}, {"member": "cell 4, site 160, from a later search, Ga 5 (3 O)", "note": "Its form is shallow in r²SCAN, and may ionise in a larger cell.", "r²SCAN": 3964.0, "LAK": 4238.0, "HSE06": 4179.0}, {"member": "cell 4, site 161, Ga 42 (3 O and 1 H)", "note": "Its form is shallow in r²SCAN, and may ionise in a larger cell.", "r²SCAN": 2345.0, "LAK": 2492.0, "HSE06": 2490.0}, {"r²SCAN": 2965.0, "LAK": 3080.0, "HSE06": 2998.0}, {"member": "cell 5, site 152, Ga 9 (3 O)", "note": "Its form lies over another that a wider search found at its site.", "r²SCAN": 1370.0, "LAK": 1380.0, "HSE06": 1388.0}, {"member": "cell 5, site 152, from a later search, Ga 10 (4 O)", "note": "Its form is shallow in r²SCAN, and may ionise in a larger cell. Its form relaxes to another structure in HSE06.", "r²SCAN": 3169.0, "LAK": 3397.0, "HSE06": 3387.0}, {"member": "cell 5, site 164, Ga 26 (3 O)", "r²SCAN": 4060.0, "LAK": 4285.0, "HSE06": 4204.0}, {"note": "Its form lies over another that a wider search found at its site.", "r²SCAN": 3253.0, "LAK": 3411.0, "HSE06": 3317.0}, {"note": "Its form is shallow in r²SCAN, and may ionise in a larger cell."}, {"r²SCAN": 2185.0, "LAK": 2318.0, "HSE06": 2200.0}, {"member": "cell 6, site 79, Ga 35 (3 O)", "r²SCAN": 1085.0, "LAK": 1085.0, "HSE06": 1052.0}, {"r²SCAN": 1687.0, "LAK": 1760.0, "HSE06": 1798.0}, {"member": "cell 7, site 136, Ga 12 (3 O)", "r²SCAN": 1029.0, "LAK": 1044.0, "HSE06": 1062.0}, {"member": "cell 7, site 140, Ga 18 (3 O)", "r²SCAN": 1329.0, "LAK": 1372.0, "HSE06": 1332.0}, {"note": "Its form is shallow in r²SCAN, and may ionise in a larger cell."}, {"member": "cell 8, site 148, Ga 35 (3 O)", "r²SCAN": 2154.0, "LAK": 2201.0, "HSE06": 2269.0}, {"member": "cell 8, site 160, Ga 6 (3 O)", "note": "Its form lies over another that a wider search found at its site.", "r²SCAN": 1408.0, "LAK": 1454.0, "HSE06": 1432.0}]}, {"quantity": "¹H's isotropic coupling at an H that isn't a hydroxyl's at charge 0 (with one electron trapped on metals), in MHz", "methods_and_checks": ["Plane-wave PAW DFT in VASP 6.6.1, with the potentials In_d, Ga_d_GW, Zn, O and H, at 450 eV, in a periodic amorphous cell of about 72 metal atoms, made self-consistent at the one k-point (¼, ¼, ¼). Each run begins with a rough one in PBEsol, which in a charged cell gives a BRMIX warning, as it starts from neutral atoms. Every run is a single point at a structure that r²SCAN relaxed in our DFT code, in a cell that a learned potential had quenched. A defect's structure is a minimum from a search about one site. It needn't be the lowest there, nor its charge the stable one. The cell has one defect for about 100 O, and a uniform background cancels any charge. Its O are matched to the perfect film's by the least movement, which also names any vacant site, and a distance from the defect is from the nearest of that site and its H. r²SCAN and LAK are meta-GGAs, and HSE06 is a screened hybrid. A hyperfine coupling, as ESR or ENDOR sees it, is between the cell's one unpaired electron and a nucleus, with the atoms at rest, scalar relativity and no spin–orbit coupling. It has an isotropic (Fermi contact) part and a dipolar one, and its principal values include both. The core's polarisation is included for O, and left out for the metals. The nuclear g-factors are 5.586 for ¹H, −0.758 for ¹⁷O, 1.231 for ¹¹⁵In, 1.344 for ⁶⁹Ga and 0.350 for ⁶⁷Zn, from PySCF's table. An atom's spin is that within its own sphere, so the atoms' spins add up to less than one, and H's small sphere holds only about 37% of a neutral H atom's. The spread is the share of the atoms over which the spin lies, by the participation ratio of their spins' sizes. The pattern's standard deviation is that in field of all the ESR lines together, resolved splittings included, from the couplings of all the cell's In, Ga and H, taken as those isotopes, over all directions, at a g of 2 and in a much greater field. It isn't one line's width, and where one nucleus gives most of it, ESR may see separate lines. In, Ga and Zn count as bonded to O within 2.65, 2.35 and 2.5 Å, and to H within 2.45, 2.2 and 2.25, and H to O within 1.3. Such a form is almost never the stable one, and many sites have none. Of about 2,100, 99% lay over the mean of the two neighbouring charges in HSE06, and a neutral H atom by 1.7 to 3.2 eV. In eight small radicals in r²SCAN, each element's largest principal values were on average within 3% of those of PySCF with all electrons. In another, whose spin lies in a p orbital of O, r²SCAN's isotropic part there was 50% too large, and HSE06's 4%. At a Zn with spin in its d shell, the core's term that is left out can exceed the isotropic coupling. In six defects' cells in r²SCAN, four k-points moved the largest isotropic coupling by at most 3%, though in three the gap closed, so a larger cell, which wasn't tried, might not hold the electron so. LAK's and HSE06's values are at r²SCAN's structure, and would differ at their own. No second code has repeated a film. Against the largest principal values at ten nuclei, of interstitial Zn in ZnSe, H in CaF₂, muonium in MgO and the radicals ZnH, GaO and InO, HSE06's median miss was 5%, with eight within 30%, which passes our bars of 15% and three quarters. r²SCAN's was 5%, and LAK's 6%. But the only Ga and In among them, in GaO and InO, were 46 and 68% too small in HSE06, 30 and 44% in r²SCAN, and 10 and 12% in LAK. We found no measured coupling of a vacancy, or in a film."], "members": [{"r²SCAN": 134.0, "LAK": 124.0, "HSE06": 124.0}, {"note": "Its form is shallow in r²SCAN, and may ionise in a larger cell.", "r²SCAN": 99.0, "HSE06": 89.0}, {"note": "Its form is shallow in r²SCAN, and may ionise in a larger cell.", "r²SCAN": 52.0, "LAK": 52.0, "HSE06": 45.0}, {"LAK": 84.0, "HSE06": 82.0}, {"r²SCAN": 36.0, "LAK": 38.0}, {"r²SCAN": 146.0, "LAK": 135.0}, {"r²SCAN": 8.0, "LAK": 7.0, "HSE06": 6.0}, {"r²SCAN": 5.0, "LAK": 3.0, "HSE06": 3.0}, {"note": "Its form is shallow in r²SCAN, and may ionise in a larger cell. Its form relaxes to another structure in HSE06.", "r²SCAN": 10.0, "LAK": 12.0, "HSE06": 7.0}, {"note": "Its form is shallow in r²SCAN, and may ionise in a larger cell. Its form lies over another that a wider search found at its site.", "r²SCAN": 49.0, "LAK": 52.0, "HSE06": 39.0}, {"note": "Its form is shallow in r²SCAN, and may ionise in a larger cell.", "r²SCAN": 21.0, "LAK": 9.0, "HSE06": 14.0}, {"note": "Its form is shallow in r²SCAN, and may ionise in a larger cell.", "r²SCAN": 105.0, "LAK": 91.0}, {"r²SCAN": 165.0, "LAK": 159.0, "HSE06": 146.0}, {"note": "Its form lies over another that a wider search found at its site.", "r²SCAN": 8.0, "LAK": 7.0, "HSE06": 5.0}, {"note": "Its form is shallow in r²SCAN, and may ionise in a larger cell. Its form relaxes to another structure in HSE06.", "r²SCAN": 34.0, "LAK": 35.0, "HSE06": 28.0}, {"r²SCAN": 2.0, "LAK": 1.0, "HSE06": 2.0}, {"note": "Its form lies over another that a wider search found at its site.", "LAK": 22.0, "HSE06": 22.0}, {"note": "Its form is shallow in r²SCAN, and may ionise in a larger cell."}, {"LAK": 124.0, "HSE06": 130.0}, {"r²SCAN": 76.0, "LAK": 64.0, "HSE06": 68.0}, {"r²SCAN": 5.0, "LAK": 4.0, "HSE06": 4.0}, {"r²SCAN": 1.0, "LAK": 1.0, "HSE06": 1.0}, {"LAK": 116.0, "HSE06": 115.0}, {"note": "Its form is shallow in r²SCAN, and may ionise in a larger cell."}, {"r²SCAN": 6.0, "LAK": 6.0, "HSE06": 5.0}, {"note": "Its form lies over another that a wider search found at its site.", "r²SCAN": 2.0, "LAK": 1.0, "HSE06": 1.0}]}]}